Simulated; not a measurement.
{"material": "amorphous Si₈₂Al₉Sr₉ oxide", "family": "silicate glasses and oxynitrides", "design": {"base": "Si", "second": "Sr", "second_percent": 9, "third": "Al", "third_percent": 9, "fourth": null, "fourth_percent": 0, "nitrogen": 0}, "nominal_atomic_percent": {"Al": 3.14, "O": 65.1, "Si": 28.62, "Sr": 3.14}, "method": "One cell of this glass, which learned potentials quenched from the melt and DFT then relaxed. One cell's values scatter about the glass's. Springs kept the hot anions from pairing. So fast a quench leaves more disorder than a real glass has, and the composition may really crystallise or unmix. VASP then calculated the cells in r²SCAN+rVV10 at one k-point, without spin. A cell counts as relaxed if no force is over 0.15 eV/Å. A learned potential proposes how the ions follow a strain or a field, and directions in which it slides are pinned. That can leave one cell's modulus a fifth too high. The moduli are Voigt's averages, an upper bound. Neighbours are counted within 1.32 times the cation's usual distance to its three nearest anions, and their means are over the cations. The mean bond length averages each kind of bond's median. The formation energy is from the elements' crystals and molecules, whose runs had their own cutoff and k-meshes, with no correction. The electrons' responses are plain r²SCAN's. The spectrum is of independent electrons on a finer mesh, with the empty bands raised by HSE06's shift. Tauc's line is fitted where α is 30,000 to 200,000 per cm, and no gap is given where it ends well below the cells' lowest transitions. The index is at 633 nm, from ε∞ in a finite field, with that spectrum's dispersion.", "check_against_measurements": {"summary": "Against measurements on dense films and bulk glasses of oxides and oxynitrides, this method's mean error, and its root-mean-square error in a change, were: density 1% low and 5% (45 cases); Young's modulus 18% low and 21% (29 cases); index 1% high and 3% (34 cases); dielectric constant κ 3% low and 37% (76 cases); Tauc gap 13% low and 23% (31 cases, and 1 with no value). Over amorphous materials of all sorts, they were 1% high and 2% for 50 bond lengths, and 1% high and 13% for 53 coordination numbers. No formation energy or thermal conductivity was compared.", "properties": {"density": {"bar": "met", "least_change_taken_as_resolved": "12%"}, "Young's modulus": {"bar": "missed, with an error in a change of 21% (23% among films), against a bar of 11% and 64% for predicting no change", "least_change_taken_as_resolved": "26%"}, "refractive index": {"bar": "missed, with an error in a change of 4.1% among films, against a bar of 3.5% and 19% for predicting no change", "least_change_taken_as_resolved": "7%"}, "dielectric constant κ": {"bar": "missed, with an error in a change of 37% (45% among films), against a bar of 15% and 90% for predicting no change", "least_change_taken_as_resolved": "57%"}, "Tauc gap": {"bar": "missed, with an error in a change of 23%, against a bar of 9% and 39% for predicting no change", "least_change_taken_as_resolved": "26%"}, "mean bond length": {"bar": "missed, with an error in a change of 2.7% among films, against a bar of 2% and 22% for predicting no change", "least_change_taken_as_resolved": "4%"}, "mean coordination number": {"bar": "missed, with an error in a change of 13% (15% among films), against a bar of 10% and 69% for predicting no change", "least_change_taken_as_resolved": "17%"}}}, "atoms_in_the_cell": {"Al": 4, "O": 67, "Si": 29, "Sr": 3}, "density_g_per_cm3": 2.511, "youngs_modulus_gpa": 66.773, "mean_coordination": 4.278, "mean_bond_length_angstrom": 1.794, "formation_energy_ev_per_atom": -3.035, "static_dielectric_constant": 5.438, "refractive_index": 1.507, "tauc_gap_ev": 7.197, "bulk_modulus_gpa": 46.113, "shear_modulus_gpa": 26.525, "electronic_dielectric_constant": 2.245, "hse06_gap_between_levels_at_gamma_ev": 5.756, "failures": [], "structure_from_the_learned_potential": {"cubic_cell_side_angstrom": 11.434, "positions_angstrom": {"Al": [[8.455, 8.478, 8.395], [0.851, 6.754, 1.024], [7.238, 7.901, 5.383], [7.878, 2.025, 5.481]], "O": [[3.656, 10.181, 6.927], [3.732, 4.051, 2.064], [8.107, 10.588, 2.673], [10.204, 9.143, 2.425], [0.004, 7.242, 6.552], [6.354, 4.094, 1.916], [9.394, 1.538, 2.554], [8.442, 8.437, 4.265], [4.958, 9.095, 9.116], [4.959, 1.987, 2.987], [0.447, 5.749, 9.444], [6.014, 10.926, 7.635], [7.272, 1.414, 3.986], [1.176, 0.842, 9.874], [1.314, 8.145, 1.946], [7.476, 8.679, 9.864], [1.009, 8.137, 8.858], [7.596, 0.838, 9.109], [5.822, 8.897, 5.201], [10.148, 1.321, 9.128], [4.573, 10.843, 3.801], [2.055, 5.585, 0.546], [4.407, 6.355, 1.259], [9.913, 10.683, 4.625], [7.306, 3.264, 6.64], [8.398, 2.672, 10.593], [9.653, 4.622, 9.325], [4.513, 0.055, 1.286], [9.86, 7.638, 9.046], [5.54, 8.311, 0.113], [2.574, 7.633, 6.736], [8.674, 5.047, 2.662], [3.777, 11.367, 9.221], [0.354, 3.186, 8.453], [11.361, 3.188, 10.773], [10.455, 5.91, 4.508], [5.427, 4.938, 6.925], [8.085, 0.684, 6.533], [8.693, 10.155, 7.945], [4.264, 6.327, 5.113], [4.213, 4.324, 10.903], [10.842, 3.678, 3.151], [1.973, 11.331, 5.1], [6.947, 6.736, 1.692], [3.291, 8.622, 4.409], [5.261, 1.876, 11.016], [9.554, 2.492, 5.117], [11.022, 6.0, 1.923], [9.181, 0.054, 11.183], [6.16, 10.743, 10.869], [5.33, 4.135, 4.33], [11.321, 7.603, 11.206], [0.909, 10.553, 2.819], [7.274, 4.626, 8.888], [1.027, 9.795, 6.92], [6.917, 6.146, 5.101], [7.992, 5.057, 0.025], [0.239, 1.429, 4.024], [7.921, 7.627, 6.998], [5.234, 8.504, 2.667], [5.351, 3.01, 8.698], [0.221, 8.437, 4.338], [2.04, 0.757, 7.494], [1.698, 6.383, 4.655], [6.997, 1.026, 1.332], [2.618, 1.024, 2.874], [3.073, 2.426, 9.519]], "Si": [[4.624, 10.385, 8.211], [8.277, 4.199, 10.123], [4.778, 9.24, 4.042], [8.81, 1.146, 10.132], [5.51, 7.479, 1.475], [9.148, 9.727, 3.64], [7.928, 0.793, 2.654], [5.091, 3.575, 2.825], [3.541, 5.07, 0.799], [5.764, 0.563, 0.391], [2.983, 7.245, 5.2], [6.314, 3.887, 7.769], [0.365, 9.047, 2.832], [2.571, 0.984, 9.034], [1.392, 0.373, 3.668], [2.241, 10.849, 6.575], [5.525, 5.374, 5.349], [1.164, 8.19, 7.274], [10.254, 5.161, 2.991], [0.204, 6.955, 4.934], [4.175, 0.602, 2.771], [7.572, 11.324, 7.808], [10.312, 2.253, 3.687], [11.308, 7.285, 9.649], [4.504, 2.95, 10.087], [6.03, 9.208, 10.339], [0.088, 2.004, 9.625], [7.485, 5.205, 1.581], [11.237, 4.305, 9.549]], "Sr": [[10.491, 0.231, 6.551], [9.212, 9.242, 0.232], [8.941, 5.466, 6.683]]}}, "structure_relaxed_by_dft": {"cubic_cell_side_angstrom": 11.429, "positions_angstrom": {"Al": [[8.466, 8.477, 8.376], [0.852, 6.753, 1.025], [7.238, 7.895, 5.373], [7.869, 2.035, 5.474]], "O": [[3.655, 10.181, 6.921], [3.733, 4.059, 2.077], [8.102, 10.585, 2.667], [10.201, 9.143, 2.415], [0.003, 7.244, 6.552], [6.355, 4.076, 1.916], [9.386, 1.544, 2.543], [8.438, 8.425, 4.248], [4.95, 9.081, 9.115], [4.958, 1.979, 2.988], [0.464, 5.74, 9.412], [6.016, 10.917, 7.635], [7.267, 1.416, 3.981], [1.176, 0.828, 9.89], [1.326, 8.151, 1.928], [7.483, 8.681, 9.836], [1.016, 8.144, 8.863], [7.594, 0.833, 9.109], [5.821, 8.894, 5.205], [10.141, 1.314, 9.138], [4.566, 10.839, 3.803], [2.041, 5.573, 0.546], [4.389, 6.365, 1.249], [9.905, 10.678, 4.622], [7.305, 3.272, 6.639], [8.388, 2.679, 10.587], [9.657, 4.628, 9.331], [4.509, 0.05, 1.281], [9.866, 7.629, 9.023], [5.58, 8.308, 0.124], [2.578, 7.618, 6.743], [8.675, 5.037, 2.664], [3.775, 11.359, 9.218], [0.357, 3.164, 8.45], [11.365, 3.194, 10.778], [10.446, 5.895, 4.522], [5.428, 4.948, 6.92], [8.082, 0.703, 6.534], [8.701, 10.156, 7.93], [4.263, 6.321, 5.089], [4.209, 4.319, 10.907], [10.848, 3.681, 3.137], [1.967, 11.336, 5.102], [6.928, 6.719, 1.723], [3.28, 8.622, 4.419], [5.259, 1.87, 11.002], [9.54, 2.508, 5.101], [11.024, 6.027, 1.952], [9.171, 0.07, 11.204], [6.16, 10.737, 10.853], [5.337, 4.12, 4.335], [11.305, 7.57, 11.2], [0.907, 10.55, 2.824], [7.273, 4.632, 8.889], [1.029, 9.786, 6.909], [6.918, 6.144, 5.089], [7.992, 5.066, 0.034], [0.227, 1.426, 4.022], [7.927, 7.625, 6.983], [5.219, 8.498, 2.675], [5.343, 3.017, 8.693], [0.215, 8.425, 4.324], [2.027, 0.755, 7.501], [1.693, 6.371, 4.657], [6.989, 1.028, 1.326], [2.613, 1.027, 2.869], [3.064, 2.426, 9.517]], "Si": [[4.623, 10.375, 8.209], [8.277, 4.209, 10.124], [4.77, 9.237, 4.051], [8.8, 1.151, 10.138], [5.503, 7.476, 1.482], [9.144, 9.72, 3.631], [7.921, 0.796, 2.646], [5.091, 3.566, 2.828], [3.533, 5.068, 0.802], [5.76, 0.559, 0.384], [2.981, 7.236, 5.2], [6.311, 3.895, 7.77], [0.37, 9.041, 2.821], [2.566, 0.979, 9.04], [1.388, 0.378, 3.667], [2.238, 10.849, 6.573], [5.526, 5.373, 5.342], [1.166, 8.185, 7.275], [10.253, 5.163, 3.0], [0.2, 6.949, 4.934], [4.168, 0.598, 2.766], [7.573, 11.323, 7.802], [10.305, 2.26, 3.675], [11.311, 7.272, 9.638], [4.497, 2.949, 10.083], [6.037, 9.2, 10.329], [0.088, 1.993, 9.64], [7.48, 5.196, 1.589], [11.244, 4.297, 9.536]], "Sr": [[10.489, 0.243, 6.543], [9.21, 9.246, 0.223], [8.941, 5.459, 6.68]]}}, "run_times": ["melt and quench on the learned potential PET-MAD-S 1.6 (with VASP's single points, to correct its pressure), 6 runs (98 to 103 atoms): 4,877 to 6,421 s each on 4 vCPUs (AMD EPYC).", "r²SCAN+rVV10 relaxation in VASP, 6 runs (98 to 103 atoms): 148 to 452 s each on 16 vCPUs (AMD EPYC, Intel Xeon).", "r²SCAN response to a field in VASP, 4 runs (98 to 103 atoms): 1,040 to 1,804 s each on 16 vCPUs (AMD EPYC).", "r²SCAN+rVV10 force constants in VASP, 4 runs (98 to 103 atoms): 420 to 1,014 s each on 16 vCPUs (AMD EPYC, Intel Xeon).", "r²SCAN+rVV10 elastic constants in VASP, 6 runs (98 to 103 atoms): 648 to 1,150 s each on 16 vCPUs (AMD EPYC, Intel Xeon).", "HSE06 levels in VASP, 4 runs (98 to 103 atoms): 115 to 216 s each on 16 vCPUs (AMD EPYC, Intel Xeon).", "r²SCAN optical spectrum in VASP, 4 runs (98 to 103 atoms): 339 to 743 s each on 16 vCPUs (AMD EPYC, Intel Xeon).", "r²SCAN response to a field in VASP (again, by damped steps, as the Born charges had missed their sum rule) (103 atoms): 2,386 s on 16 vCPUs (AMD EPYC)."]}